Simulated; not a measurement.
{"formula": "NaV2O5", "space_group": "Pmmn", "property": "relaxed structure and ground state", "method": {"name": "PBE+D3", "program": "dft", "in_general": "The crystal is relaxed with density functional theory in a plane-wave PAW code, using PBE+D3, with spin. That is PBE, a GGA functional, with the D3(BJ) correction for dispersion forces. DFT starts from a learned potential's guess (PET-MAD or PET-OMat) where that lies near the starting structure, and from the starting structure too where the guess goes far. A few collinear magnetic orders are tried wherever a moment survives, and the relaxation keeps the starting symmetry unless such an order lowers it. All this is at 0 K, for perfectly ordered crystals, without zero-point energy, spin–orbit coupling or a Hubbard U."}, "values": {"volume_Å3_per_atom": 12.14, "density_g_per_cm3": 3.5, "formation_energy_eV_per_atom": -2.345, "band_gap_eV": 0.77, "least_direct_gap_eV": 0.81, "magnetic_order": "antiferromagnetic", "net_spin_moment_μB_per_formula_unit": 0.0, "largest_atomic_spin_moment_μB": 0.3}, "structure": {"origin_choice": 2, "cell": {"a": 3.597, "b": 11.276, "c": 4.79}, "sites": [["Na", "2a", 0.25, 0.25, 0.1387], ["V", "4e", 0.25, 0.5983, 0.3883], ["O", "2b", 0.25, 0.75, 0.5137], ["O", "4e", 0.25, 0.073, 0.49], ["O", "4e", 0.25, 0.6148, 0.0526]], "relaxed_in": "PBE+D3", "starting_structure": "a measured one from the Crystallography Open Database", "before_relaxation": {"space_group": "Pmmn", "origin_choice": 2, "cell": {"a": 3.61, "b": 11.311, "c": 4.8}, "sites": [["Na", "2a", 0.25, 0.25, 0.1408], ["V", "4e", 0.25, 0.5979, 0.3922], ["O", "2b", 0.25, 0.75, 0.5195], ["O", "4e", 0.25, 0.073, 0.4877], ["O", "4e", 0.25, 0.6145, 0.058]]}}, "measured": ["Measured at 295 K: a = 3.610 Å, b = 11.311 Å and c = 4.800 Å (Meetsma et al., Acta Crystallographica C, 1998; COD 2007864). The relaxed volume is 0.9% smaller. In the measured cell, the relaxed fractional coordinates put every atom within 0.03 Å of its measured place."], "notes_on_the_results": {"notes": ["Relaxed NaV₂O₅: space group Pmmn, 16 atoms in the primitive cell, 12.14 Å³ per atom, 3.50 g/cm³", "Neighbours: Na has 8 O (2 at 2.45, 4 at 2.53 and 2 at 2.61 Å). V has 5 O (1 at 1.62 and 4 at 1.81 to 1.99 Å) [VO₅ square pyramid]. O1 has 2 V at 1.81 Å (141° apart) and 2 Na at 2.45 Å. O2 has 3 V (2 at 1.91 and 1 at 1.99 Å) and 1 Na at 2.61 Å. O3 has 1 V at 1.62 Å and 2 Na at 2.53 Å. The shortest V–V distance is 3.05 Å, Na–V 3.36 Å and Na–Na 3.60 Å.", "Formation energy: −2.345 eV per atom, from bcc Na (space group Im-3m), bcc V (space group Im-3m) and O₂ molecules.", "Magnetism: antiferromagnetic, with no net moment. Spins are opposed in half of the V–V pairs at 3.05 Å and in none at 3.42 Å. The pairs that O bridges at over 140° are V–O–V at 3.42 Å (141°), all parallel; and V–O–V at 3.60 Å (140°), all opposed. The moments within atomic spheres, whose radii are about 0.4 of each atom's shortest bond and so grow with it, are V ±0.30, O1 ±0.04, O3 ±0.03 μB.", "This is the lowest state found from 14 collinear starts. On the structure relaxed from parallel spins, rougher runs with fewer k-points give the states these energies in meV per V, by the share of V–V pairs that are opposed: this order (half at 3.06 Å, all at 3.60 Å, half at 4.71 Å and all at 4.80 Å), −20; half at 3.06 Å, all at 3.60 Å, half at 4.71 Å and none at 4.80 Å, −20; parallel, 0; none at 3.06 Å, none at 3.60 Å, all at 4.71 Å and all at 4.80 Å, +0.1. With each relaxed and with the full k-points, this state lies 22 meV per V below parallel spins. The list leaves out further states, from +5.3 up.", "Band gap (PBE+D3): 0.77 eV, indirect. The least direct gap is 0.81 eV. That is in the zone of the magnetic cell, which is twice as large as the crystal's primitive cell and folds its bands."]}, "run_times": {"this_calculation": ["PBE+D3 single point, 15 runs: from 4 s (16 atoms, 72 k-points, light settings) to 1.7 min (16 atoms, 72 k-points, spin-polarised, light settings) on 4 vCPUs (AMD EPYC), summing to 7.0 min.", "PBE+D3 single point, 8 runs (spin-polarised): from 8 s (32 atoms, 36 k-points, light settings) to 84 s (32 atoms, 48 k-points, light settings) on 16 vCPUs, summing to 3.5 min.", "PBE+D3 relaxation, 2 runs (spin-polarised): 40 s (16 atoms, 100 k-points, 7 steps) and 42 s (32 atoms, 48 k-points, 5 steps) on 16 vCPUs (AMD EPYC).", "PBE+D3 single point with band energies, 2 runs (32 atoms, 96 k-points, spin-polarised): 52 s (bands at 57 k-points) and 1.9 min (bands at 125 k-points) on 16 vCPUs (Intel Xeon).", "s-dftd3, D3 dispersion energies at several volumes (16 atoms): 2 s on 4 vCPUs (AMD EPYC).", "Together these used 2.5 vCPU-hours."]}}